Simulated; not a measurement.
{"formula": "HfZrPt6", "space_group": "P6_3/mmc", "property": "Bader charges", "method": {"name": "r²SCAN, with Bader's analysis of the density", "program": "our DFT code", "known_error": "In our tests on over 100 crystals, our DFT code's and VASP's mean charges of an element differed by 0.01 e in the median, and by about 0.3 e at most, in perchlorates, where our DFT code's match a calculation with all the electrons."}, "notes": ["A Bader charge is not an oxidation state: in a salt it's usually smaller, and in an alloy it also counts how the atoms share the space.", "Our own script averages the atoms' charges, and gives any maximum of the density on a bond between two like atoms of a non-metal or metalloid to those atoms.", "Electrons between the atoms, as in an electride, count as an atom's unless the density has a maximum there.", "The values leave out spin–orbit coupling."], "values": {"mean_charges_e": {"Hf": 2.02, "Zr": 1.96, "Pt": -0.66}, "mean_basin_volumes_Å3": {"Hf": 11.5, "Zr": 11.4, "Pt": 17.8}}, "structure": {"cell": {"a": 5.677, "c": 9.276}, "sites": [["Hf", "2a", 0, 0, 0], ["Zr", "2c", "1/3", "2/3", 0.25], ["Pt", "6g", 0.5, 0, 0], ["Pt", "6h", 0.8303, 0.6606, 0.25]], "relaxed_in": "r²SCAN", "starting_structure": "a calculated one, made by putting other elements into a structure from the Materials Project or the Crystallography Open Database and relaxing it with the learned potential PET-OMat"}, "ground_state": {"method": "r²SCAN", "program": "our DFT code", "energy_above_hull_meV_per_atom": 3, "magnetic_order": "none"}, "run_times": {"this_property": ["Our DFT code, r²SCAN single point with Bader charges (16 atoms, 486 k-points): 1.7 min on 4 vCPUs (Intel Xeon)."]}}